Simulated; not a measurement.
{"formula": "Nb5Ru6Sb", "space_group": "Immm", "property": "relaxed structure and formation energy", "method": {"name": "r²SCAN", "program": "dft", "known_error": "On alloys and other crystals with few anions or none in our tests, it missed measured formation enthalpies by 0.05 eV per atom and volumes by 1.5% on average. Its competing phases and elements may have used any of our builds. Put on one zero, their energies agreed within 0.13 meV per atom in nine of ten, but about one magnetic run in fifty ended in another state."}, "notes": ["A learned potential took the relaxation's first steps, and DFT finished it. No distortion of lower symmetry was looked for, except any that an order of spins or orbitals brings, so the crystal may be unstable against one.", "The values with spin–orbit coupling rest on a further run, with no atom moved. All the others leave it out.", "The hull is built from a list of measured and predicted phases of these elements, in the same method. Most of those were relaxed by a learned potential and then loosely by DFT, which in a few left the potential's cell as it was.", "In our tests the cohesive energies of 22 transition metals missed by 0.4 eV per atom on average, and a compound carries its elements' errors in proportion.", "The states at the Fermi level are averaged over about 0.1 eV.", "A label such as Nb1 counts that element's sites, in the structure's order.", "The formation energy is relative to bcc Nb, hcp Ru and rhombohedral Sb.", "Our list of phases has no other structure of this formula, so none was compared."], "structure": {"cell": {"a": 4.321, "b": 6.898, "c": 12.767}, "sites": [["Nb", "2a", 0, 0, 0], ["Nb", "4i", 0, 0, 0.3202], ["Nb", "4j", 0.5, 0, 0.1446], ["Ru", "4h", 0, 0.2232, 0.5], ["Ru", "8l", 0, 0.2662, 0.1698], ["Sb", "2d", 0.5, 0, 0.5]], "relaxed_in": "r²SCAN", "before_relaxation": {"source": "a calculated one from the Alexandria database", "space_group": "Immm", "cell": {"a": 4.342, "b": 6.956, "c": 12.861}, "sites": [["Nb", "2a", 0, 0, 0], ["Nb", "4i", 0, 0, 0.3196], ["Nb", "4j", 0.5, 0, 0.1458], ["Ru", "4h", 0, 0.2243, 0.5], ["Ru", "8l", 0, 0.2647, 0.1694], ["Sb", "2d", 0.5, 0, 0.5]]}}, "values": {"formation_energy_eV_per_atom": -0.284, "energy_above_hull_meV_per_atom": 75, "cohesive_energy_eV_per_atom": 6.32, "band_gap_eV": 0.0, "states_at_fermi_level_per_eV_per_atom": 0.68, "unenhanced_sommerfeld_coefficient_mJ_per_K2_per_mol_of_atoms": 1.59, "density_g_per_cm3": 10.41, "volume_Å3_per_atom": 15.85, "magnetic_order": "none", "formation_energy_with_spin_orbit_eV_per_atom": -0.283, "band_gap_with_spin_orbit_eV": 0.0, "states_at_fermi_level_with_spin_orbit_per_eV_per_atom": 0.68, "dimensions_of_bonding": 3, "is_polar": false, "nearest_neighbours_Å": {"Ru–Sb": 2.65, "Nb–Ru": 2.66}, "neighbours": {"Nb1": "8 Ru (4 at 2.84 and 4 at 2.88 Å) and 4 Nb at 2.84 Å [cuboctahedron]", "Nb2": "8 Ru (2 at 2.66, 4 at 2.70 and 2 at 2.76 Å), 4 Nb (2 at 3.11 and 2 at 3.48 Å) and 2 Sb at 3.15 Å", "Nb3": "8 Ru (2 at 2.66, 4 at 2.85 and 2 at 2.87 Å) and 6 Nb (2 at 2.84, 2 at 3.11 and 2 at 3.48 Å)", "Ru1": "2 Sb at 2.65 Å, 6 Nb (2 at 2.66, 2 at 2.76 and 2 at 2.88 Å) and 5 Ru (4 at 3.06 and 1 at 3.08 Å)", "Ru2": "7 Nb at 2.66 to 2.87 Å, 1 Sb at 2.70 Å and 4 Ru (2 at 2.98 and 2 at 3.06 Å)", "Sb": "8 Ru (4 at 2.65 and 4 at 2.70 Å) and 4 Nb at 3.15 Å"}, "lowest_mixture_of_other_formulas": [{"formula": "NbRu", "space_group": "Immm", "share_of_atoms": 0.417, "formation_energy_eV_per_atom": -0.309, "structure_is_by_analogy": true}, {"formula": "Nb3Ru5", "space_group": "Pbam", "share_of_atoms": 0.333, "formation_energy_eV_per_atom": -0.292, "structure_is_from": "our own calculations"}, {"formula": "NbRuSb", "space_group": "F-43m", "share_of_atoms": 0.25, "formation_energy_eV_per_atom": -0.531, "structure_is_from": "the Materials Project"}], "energy_above_that_mixture_meV_per_atom": 75}, "notes_on_the_results": {"notes": ["No lower state came from starting with parallel or opposed spins."]}, "run_times": {"relaxation_and_ground_state": ["The learned potential PET-MAD, first guess at the structure, which DFT may not use (12 atoms): 15 s on 4 vCPUs (AMD EPYC).", "r²SCAN single point, 7 runs (12 atoms): from 13 s (192 k-points, light settings) to 29 s (192 k-points, spin-polarised, light settings) on 4 vCPUs, summing to 2.3 min.", "r²SCAN single point, 5 runs: from 7 s (12 atoms, 480 k-points) to 19 s (24 atoms, 128 k-points, spin-polarised, light settings) on 16 vCPUs (AMD EPYC), summing to 72 s.", "r²SCAN relaxation (12 atoms, 192 k-points, 7 steps): 8 s on 16 vCPUs (AMD EPYC).", "r²SCAN single point with band energies (12 atoms, 243 k-points, bands at 193 k-points): 8 s on 16 vCPUs (AMD EPYC).", "r²SCAN single point with density of states (12 atoms, 135 k-points, 1,080-point k-mesh for the density of states): 8 s on 16 vCPUs (AMD EPYC).", "r²SCAN+SOC single point with density of states (12 atoms, 135 k-points, 1,080-point k-mesh for the density of states): 24 s on 16 vCPUs (AMD EPYC).", "Together these used 42 vCPU-minutes."]}}